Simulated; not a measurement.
{"formula": "W2Co3Rh3", "space_group": "Pm", "property": "orbital make-up of the electronic states", "method": {"name": "r²SCAN, with Löwdin's projections of the states", "program": "our DFT code", "known_error": "In our tests on 61 crystals, our DFT code and VASP agreed within 0.05 eV on a centre and 1 point on a share nine times in ten, but another choice of orbitals often changes a share by 10 to 60% of itself, and typically moves a centre by 0.1 eV, or by 0.3 for an early metal's d and 0.7 for a metal's p."}, "notes": ["Our DFT code projects the states on free atoms' orbitals, made orthogonal by Löwdin's method, and our own script averages over energy, so counts and shares are approximate.", "A shell's centre is the mean energy of the middle 80% of its filled states, over all its element's atoms, and its marks are the means around their 10% and 90% points. Its count includes its share of the bonds, so a formally empty shell has one too.", "Energies are from the Fermi level, and states are counted down to −12 eV, or −17 for W 5d. A shell may have gaps between its marks, so its centre is a mean and needn't be a level. Weight in a distant band can pull a mark far out, and the centre too.", "Densities of states are of both spins, and are converged to about 5%, except beside narrow peaks and in dips. Those at the Fermi level are averaged over about 0.1 eV, so beside a steep edge they take in its tail.", "The rest of the states lies in shells that aren't named, such as most elements' outer s, or in no orbital, as between the atoms. Most metals' empty p shells aren't projected on, so their neighbours' counts and shares take in part of that weight.", "These states are calculated without spin–orbit coupling, which would split W 5d.", "The remaining notes are on the crystal's structure and ground state.", "r²SCAN puts the magnetic metals Cr, Fe and Co too low in energy beside many of their compounds, so one that has been made can seem unstable, most of all where that element is among its competing phases.", "r²SCAN can give a metal moments that are too large, or that the real one lacks, and can choose the wrong order."], "values": {"filled_shells": {"W 5d": {"electrons_per_atom": 4.9, "centre_eV": -3.44, "lower_mark_eV": -5.8, "upper_mark_eV": -0.9}, "Co 3d": {"electrons_per_atom": 7.7, "centre_eV": -2.42, "lower_mark_eV": -4.7, "upper_mark_eV": -0.8}, "Rh 4d": {"electrons_per_atom": 8.2, "centre_eV": -3.51, "lower_mark_eV": -5.7, "upper_mark_eV": -1.1}}, "states_at_the_fermi_level_per_eV_per_atom": 0.56, "mean_states_per_eV_per_atom_in_ranges_from_the_fermi_level": {"−1.5 to 0 eV": 1.09, "−0.3 to 0 eV": 0.51, "0 to 0.3 eV": 0.51, "0 to 1.5 eV": 0.85}, "shares_at_the_fermi_level_percent": {"Co 3d": 39, "Rh 4d": 29, "W 5d": 18, "the rest": 14}, "states_at_the_fermi_level_per_eV_per_atom_of_its_element": {"W 5d": 0.4, "Co 3d": 0.58, "Rh 4d": 0.43}}, "structure": {"cell": {"a": 5.295, "b": 4.259, "c": 5.289, "beta": 119.48}, "sites": [["W", "1a", 0, 0, 0], ["W", "1b", 0.3368, 0.5, 0.6785], ["Co", "1a", 0.0114, 0, 0.5229], ["Co", "1a", 0.5028, 0, 0.0097], ["Co", "1b", 0.8477, 0.5, 0.6723], ["Rh", "1a", 0.5146, 0, 0.5151], ["Rh", "1b", 0.3395, 0.5, 0.1656], ["Rh", "1b", 0.8374, 0.5, 0.1779]], "relaxed_in": "r²SCAN", "starting_structure": "a calculated one from the Open Quantum Materials Database"}, "ground_state": {"method": "r²SCAN", "program": "our DFT code", "energy_above_hull_meV_per_atom": 63, "magnetic_order": "antiferromagnetic"}, "notes_on_the_results": {"notes": ["Within 1.5 eV of the Fermi level the density of states, per eV and atom and averaged over about 0.1 eV, is highest (1.64) at the lower end of that range. Within 1.5 eV of the Fermi level it is lowest (0.46) at +0.25 eV."]}, "run_times": {"this_property": ["Our DFT code, r²SCAN single point with density of states (16 atoms, 224 k-points, 1,536-point k-mesh for the density of states, spin-polarised): 3.3 min on 16 vCPUs (AMD EPYC)."]}}